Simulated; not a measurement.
{"formula": "Mg3MnS4", "space_group": "P-43m", "property": "relaxed structure and formation energy", "method": {"name": "r²SCAN", "program": "dft", "known_error": "On compounds other than oxides and halides in our tests, it missed measured formation enthalpies by 0.06 eV per atom and volumes by 1.6% on average. Its competing phases and elements may have used any of our builds. Put on one zero, their energies agreed within 0.13 meV per atom in nine of ten, but about one magnetic run in fifty ended in another state."}, "notes": ["A learned potential took the relaxation's first steps, and DFT finished it. No distortion of lower symmetry was looked for, except any that an order of spins or orbitals brings, so the crystal may be unstable against one.", "The hull is built from a list of measured and predicted phases of these elements, in the same method. Most of those were relaxed by a learned potential and then loosely by DFT, which in a few left the potential's cell as it was.", "In our tests the cohesive energies of 22 transition metals missed by 0.4 eV per atom on average, and a compound carries its elements' errors in proportion.", "The formation energy is relative to hcp Mg, antiferromagnetic δ-Mn (lower in r²SCAN than its usual form) and orthorhombic S₈.", "Its gap is called direct or indirect in the zone of the magnetic cell, which is twice as large as the crystal's primitive cell and folds its bands.", "r²SCAN can choose the wrong magnetic order, or give one to a crystal that really has none."], "caution": "Some of these results are doubtful; see the notes after them.", "values": {"formation_energy_eV_per_atom": -1.503, "energy_above_hull_meV_per_atom": 34, "cohesive_energy_eV_per_atom": 4.03, "band_gap_eV": 3.03, "gap_is_direct": false, "least_direct_gap_eV": 3.06, "density_g_per_cm3": 2.36, "volume_Å3_per_atom": 22.48, "magnetic_order": "antiferromagnetic", "kind_of_order_is_decided_in_this_method": true, "net_moment_μB_per_formula_unit": 0.0, "dimensions_of_bonding": 3, "is_polar": false, "nearest_neighbours_Å": {"Mn–S": 2.43, "Mg–S": 2.45}, "neighbours": {"Mg": "4 S at 2.45 Å [MgS₄ tetrahedron]", "Mn": "4 S at 2.43 Å [MnS₄ tetrahedron]", "S": "1 Mn at 2.43 Å and 3 Mg at 2.45 Å"}, "shortest_distances_of_other_pairs_Å": {"Mg–Mg": 3.99, "Mg–Mn": 3.99}, "lowest_mixture_of_other_formulas": [{"formula": "MgS", "space_group": "Fm-3m", "share_of_atoms": 0.75, "formation_energy_eV_per_atom": -1.677, "structure_is_from": "the Materials Project"}, {"formula": "MnS", "space_group": "F-43m", "share_of_atoms": 0.25, "formation_energy_eV_per_atom": -1.12, "structure_is_from": "the Materials Project"}], "energy_above_that_mixture_meV_per_atom": 34}, "structure": {"cell": {"a": 5.645}, "sites": [["Mg", "3c", 0, 0.5, 0.5], ["Mn", "1a", 0, 0, 0], ["S", "4e", 0.2484, 0.2484, 0.2484]], "relaxed_in": "r²SCAN", "before_relaxation": {"source": "a calculated one, made by putting other elements into a structure from the Materials Project or the Crystallography Open Database and relaxing it with the learned potential PET-OMat", "space_group": "P-43m", "cell": {"a": 5.668}, "sites": [["Mg", "3c", 0, 0.5, 0.5], ["Mn", "1a", 0, 0, 0], ["S", "4e", 0.2465, 0.2465, 0.2465]]}}, "notes_on_the_results": {"notes": ["Through its 4 S, Mg shares corners with 8 Mg (Mg–S–Mg 109°) and 4 Mn. Through its 4 S, Mn shares corners with 12 Mg.", "Another structure of this formula, one from Alexandria in space group P2/c, lies 15 meV per atom below the crystal. That structure has a formation energy of −1.518 eV per atom and 17.6 Å³ per atom, and is listed with 16 atoms in its primitive cell. On its own mesh of k-points, that structure's gap is 2.4 eV in r²SCAN (a full calculation may find another magnetic order, and a gap that differs by about 1 eV).", "The MnS in the mixture lies 45 meV per atom below its usual form, which is in space group Fm-3m (COD 9008675).", "Without a U, the gap in r²SCAN of a compound with moments on an open d shell can be several times too narrow."]}, "run_times": {"relaxation_and_ground_state": ["r²SCAN single point, 4 runs (spin-polarised): from 5 s (8 atoms, 54 k-points) to 29 s (16 atoms, 128 k-points) on 4 vCPUs (Intel Xeon 6975P-C), summing to 67 s.", "r²SCAN relaxation (8 atoms, 54 k-points, spin-polarised, 5 steps): 19 s on 4 vCPUs (Intel Xeon Platinum 8259CL).", "r²SCAN single point, 5 runs (spin-polarised, light settings): from 7 s (8 atoms, 54 k-points) to 12 s (16 atoms, 32 k-points) on 4 vCPUs (AMD EPYC), summing to 48 s.", "r²SCAN single point with band energies, 2 runs (16 atoms, 128 k-points, spin-polarised): 22 s (bands at 17 k-points) and 39 s (bands at 38 k-points) on 4 vCPUs.", "Together these used 13 vCPU-minutes."]}}